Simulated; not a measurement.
{"formula": "Mg3Ag7In2", "space_group": "I4/mmm", "property": "relaxed structure and formation energy", "method": {"name": "r²SCAN", "program": "dft", "known_error": "On alloys and other crystals with few anions or none in our tests, it missed measured formation enthalpies by 0.05 eV per atom and volumes by 1.5% on average. Its competing phases and elements may have used any of our builds. Put on one zero, their energies agreed within 0.13 meV per atom in nine of ten, but about one magnetic run in fifty ended in another state."}, "notes": ["A learned potential took the relaxation's first steps, and DFT finished it. No distortion of lower symmetry was looked for, except any that an order of spins or orbitals brings, so the crystal may be unstable against one.", "The hull is built from a list of measured and predicted phases of these elements, in the same method. Most of those were relaxed by a learned potential and then loosely by DFT, which in a few left the potential's cell as it was.", "In our tests the cohesive energies of 22 transition metals missed by 0.4 eV per atom on average, and a compound carries its elements' errors in proportion.", "The states at the Fermi level are averaged over about 0.1 eV.", "A label such as Mg1 counts that element's sites, in the structure's order.", "The formation energy is relative to hcp Mg, fcc Ag and tetragonal In.", "Our list of phases has no other structure of this formula, so none was compared."], "values": {"formation_energy_eV_per_atom": -0.148, "energy_above_hull_meV_per_atom": 1, "cohesive_energy_eV_per_atom": 2.65, "band_gap_eV": 0.0, "states_at_fermi_level_per_eV_per_atom": 0.25, "unenhanced_sommerfeld_coefficient_mJ_per_K2_per_mol_of_atoms": 0.58, "density_g_per_cm3": 7.98, "volume_Å3_per_atom": 18.33, "magnetic_order": "none", "dimensions_of_bonding": 3, "is_polar": false, "nearest_neighbours_Å": {"Ag–Ag": 2.85, "Mg–Ag": 2.85, "Ag–In": 2.89}, "neighbours": {"Mg1": "12 Ag (8 at 2.85 and 4 at 3.35 Å) and 2 In at 3.25 Å", "Mg2": "9 Ag (4 at 2.86, 4 at 2.92 and 1 at 3.19 Å) and 5 In (4 at 3.35 and 1 at 3.38 Å)", "Ag1": "8 Ag at 2.85 Å and 6 Mg (2 at 3.19 and 4 at 3.35 Å)", "Ag2": "4 In at 2.89 Å, 4 Mg at 2.92 Å and 6 Ag (2 at 3.33 and 4 at 3.35 Å)", "Ag3": "4 Mg (2 at 2.85 and 2 at 2.86 Å), 8 Ag at 2.85 to 3.35 Å and 2 In at 2.90 Å", "In": "8 Ag (4 at 2.89 and 4 at 2.90 Å) and 6 Mg (1 at 3.25, 4 at 3.35 and 1 at 3.38 Å)"}, "lowest_mixture_of_other_formulas": [{"formula": "MgAg2In", "space_group": "Fm-3m", "share_of_atoms": 0.667, "formation_energy_eV_per_atom": -0.159, "structure_is_from": "the Materials Project"}, {"formula": "MgAg3", "space_group": "Cmcm", "share_of_atoms": 0.333, "formation_energy_eV_per_atom": -0.13, "structure_is_by_analogy": true}], "energy_above_that_mixture_meV_per_atom": 1}, "structure": {"cell": {"a": 4.732, "c": 19.647}, "sites": [["Mg", "2a", 0, 0, 0], ["Mg", "4e", 0, 0, 0.3374], ["Ag", "2b", 0, 0, 0.5], ["Ag", "4d", 0, 0.5, 0.25], ["Ag", "8g", 0, 0.5, 0.0805], ["In", "4e", 0, 0, 0.1656]], "relaxed_in": "r²SCAN", "before_relaxation": {"source": "a calculated one from the Alexandria database", "space_group": "I4/mmm", "cell": {"a": 4.761, "c": 19.963}, "sites": [["Mg", "2a", 0, 0, 0], ["Mg", "4e", 0, 0, 0.3376], ["Ag", "2b", 0, 0, 0.5], ["Ag", "4d", 0, 0.5, 0.25], ["Ag", "8g", 0, 0.5, 0.0808], ["In", "4e", 0, 0, 0.1656]]}}, "notes_on_the_results": {"notes": ["The relaxed crystal is itself among the listed phases, one from Alexandria.", "No lower state came from starting with parallel spins."]}, "run_times": {"relaxation_and_ground_state": ["The learned potential PET-MAD, first guess at the structure, which DFT may not use (12 atoms): 11 s on 4 vCPUs (Intel Xeon).", "r²SCAN single point, 5 runs (12 atoms): from 12 s (75 k-points, spin-polarised) to 27 s (512 k-points) on 4 vCPUs (AMD EPYC), summing to 83 s.", "r²SCAN relaxation, 2 runs (12 atoms): 11 s (243 k-points, 6 steps) and 16 s (512 k-points, 4 steps) on 16 vCPUs (AMD EPYC).", "r²SCAN single point with band energies (12 atoms, 243 k-points, bands at 127 k-points): 13 s on 16 vCPUs (AMD EPYC).", "Together these used 17 vCPU-minutes."]}}